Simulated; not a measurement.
{"material": "amorphous Hf₂Si₂O₅N₂", "defect": "Os in place of Hf", "method": "These results are calculated by density functional theory, in the hybrid HSE06 unless a key names another functional. The film is modelled by 6 periodic cells, with no surface, which were chosen from 12 for a low energy, a wide gap and few dangling bonds. First the learned potential PET-MAD-S 1.6 quenched them from the melt at about 70 K/ps, with springs to keep hot anions from pairing. r²SCAN then aged each by keeping whichever of over 100 local disturbances lowered it, and r²SCAN+rVV10 relaxed it to zero stress. Plain r²SCAN then relaxed its atoms once more. Each site is a random Hf atom of a cell. The film only relaxes about the defect, and isn't melted or annealed with it, so an impurity that was there during growth may be bonded otherwise. Our plane-wave PAW DFT code relaxed each charge at fixed volume and spin, first in r²SCAN (500 eV) from distorted starts and from the neighbouring charges' structures, and then in HSE06 (450 eV) from the best of those, at Γ. Spin–orbit coupling and zero-point motion are left out. Charged cells have Kumagai and Oba's correction, and vertical levels that of Gake et al., both in our own code, with the film's dielectric constants from perturbation theory in r²SCAN, at Γ in one to three of its cells.", "known_error": "In our tests, mostly on vacancies, H and main-group guests in oxides and nitrides, a site's thermodynamic level in HSE06 moved by 0.05 eV in VASP at the same structures (root mean square), by 0.2 in a cell four times as large, and by 0.2 with 60% more starts, which moved a mean of six sites by 0.1. Most hardly moved, and a few by 1 eV or more. Those starts moved HSE06's vertical levels by 0.4 eV, and formation energies in both HSE06 and r²SCAN by 0.2, apart from two sites in Si₃N₄. Where we compared them, HSE06's gaps of such cells lay from about 1.5 eV under measured ones (SiO₂ and AlN) to about 1 over (Nb₂O₅), so whether a level near an edge is in a real film's gap isn't settled.", "check_against_measurements": "We found no measured level of an identified defect in an amorphous nitride. In HSE06, eleven vertical levels in amorphous oxides were 0.9 eV from measured absorption, photoemission and detrapping energies (root mean square), which misses our bar of 0.6, though an absorption also has the attraction that these leave out. The error in a change was 1.2 eV, against 2.1 for predicting none. HSE06's thermodynamic levels in two silicate glasses failed against redox potentials in melts: under 80% of pairs were in order, and changes were worse than predicting none. A melt compensates each charge and these cells don't, and the errors follow the defect's charge, by about 1 eV for each unit.", "definitions": "A level is the Fermi level at which two relaxed charges are equal in energy, whatever barrier lies between them. A vertical level keeps the atoms of its first charge, and has no attraction between electron and hole. Each method's edges are its own highest filled and lowest empty levels of the same cell with nothing added. They can be tail states, and they and the film's own traps can lie on the miscoordinated atoms that a fast quench leaves. U is the level at which a charge gains an electron less that at which it loses one. It is given only at sites where every carrier is on or beside the defect, and the spin on the Os changes in both steps with no bond between anions made or broken, so its mean needn't be the difference of the mean levels. A carrier counts as spread if under about half of it lies in a sphere of 15 atoms' volume. So small a cell can't hold a shallow, hydrogen-like state. A state with no unpaired electron is spin-restricted. Each method has its own state of each charge, which is the lowest that it found, except that one with a spread carrier has to be 0.7 eV lower to count, and one with a carrier trapped elsewhere 0.5 eV. Charges that weren't tried can be lower, as the film itself can trap further carriers. A bond is any contact within 0.45 Å of the covalent radii's sum that no third atom bridges at over 80°. Formation energies have the Fermi level at the method's own valence edge, and exchange atoms with hcp Os and hcp Hf. They leave out what the glass itself gained, where undoing the defect shows a gain. If the Os held all the change, its formal valence would be the charge plus 4. An atom's spin or share is that in its Voronoi cell.", "charges_tried": ["+2", "+1", "0", "−1", "−2"], "site": "1 of 6", "place_angstrom": [10.49, 3.2, 0.88], "bonds_of_the_Hf_that_was_there_in_r2scan": "O at 2.01, N at 2.05, O at 2.05, O at 2.06, O at 2.07 Å", "the_host_cells_atoms_by_number_of_bonds_in_r2scan": {"Hf": {"5": 2, "6": 12, "7": 4, "8": 2}, "N": {"3": 13, "4": 7}, "O": {"2": 14, "3": 32, "4": 4}, "Si": {"4": 19, "5": 1}}, "structure_before_relaxing_made_from_the_r2scan_host": {"lattice_angstrom": [[10.863, -0.011, -0.057], [-0.015, 11.334, -0.1], [-0.055, -0.101, 10.907]], "positions_angstrom": {"Hf1": [5.56, 5.99, 1.09], "Hf2": [9.52, 10.22, 4.13], "Hf3": [1.74, 9.05, 3.22], "Hf4": [0.62, 1.36, 3.34], "Hf5": [0.44, 8.53, 8.6], "Hf6": [5.23, 2.88, 7.37], "Hf7": [8.93, 10.75, 7.78], "Hf8": [5.59, 2.89, 0.11], "Hf9": [8.07, 7.49, 9.51], "Hf10": [2.62, 6.98, -0.05], "Hf11": [9.38, 11.02, 0.49], "Hf12": [0.85, 6.94, 5.87], "Hf13": [4.26, 0.03, 8.98], "Hf14": [10.67, 5.39, 9.51], "Hf15": [6.47, 11.1, 5.69], "Hf16": [3.27, 2.99, 2.27], "Hf17": [4.59, 8.29, 8.82], "Hf18": [2.56, 3.46, 9.36], "Hf19": [7.2, 9.18, 2.26], "N20": [7.0, 2.75, 9.11], "N21": [5.1, 4.14, 2.03], "N22": [2.23, 5.58, 9.17], "N23": [4.67, 9.85, 10.13], "N24": [9.68, 6.85, 2.06], "N25": [2.04, 5.26, 6.29], "N26": [10.22, 7.36, 10.27], "N27": [6.91, 11.38, 7.78], "N28": [9.02, 3.53, 5.25], "N29": [5.99, 0.71, 10.44], "N30": [1.25, 2.93, 7.61], "N31": [9.37, 4.76, 0.18], "N32": [6.93, 4.03, 6.92], "N33": [4.03, 9.88, 7.51], "N34": [10.29, 5.86, 4.64], "N35": [5.71, 10.43, 1.79], "N36": [9.92, 0.91, 4.51], "N37": [3.99, 7.01, 7.16], "N38": [10.77, 8.49, 4.27], "N39": [1.44, 8.73, 6.78], "O40": [5.97, 8.06, 5.44], "O41": [4.52, 6.98, 10.51], "O42": [7.49, 5.12, 2.25], "O43": [2.63, 1.54, 3.88], "O44": [8.59, 0.45, 9.8], "O45": [7.48, 9.78, 0.13], "O46": [3.98, 4.35, 7.9], "O47": [4.36, 6.35, 4.48], "O48": [6.58, 3.48, 4.19], "O49": [6.21, 7.43, 2.85], "O50": [7.31, 10.29, 3.91], "O51": [8.21, 5.63, 8.79], "O52": [10.8, 1.52, 9.41], "O53": [7.52, 6.92, 0.5], "O54": [7.28, 5.79, 4.95], "O55": [7.12, 2.6, 1.53], "O56": [4.32, 2.18, 9.01], "O57": [5.87, 4.69, 10.51], "O58": [2.36, 0.46, 9.53], "O59": [0.76, 3.68, 10.27], "O60": [2.21, 8.35, 9.6], "O61": [2.5, 11.21, 5.72], "O62": [3.27, 2.7, 5.91], "O63": [0.99, 5.91, 0.66], "O64": [4.84, 1.06, 6.47], "O65": [6.5, 8.06, 8.6], "O66": [8.31, 7.91, 4.08], "O67": [3.19, 10.23, 2.58], "O68": [10.83, 6.69, 7.71], "O69": [9.93, 1.3, 1.49], "O70": [3.46, 3.32, 0.24], "O71": [1.38, 2.49, 1.76], "O72": [0.21, 10.65, 8.16], "O73": [9.12, 9.87, 2.11], "O74": [4.37, 1.33, 1.89], "O75": [9.16, 8.94, 8.51], "O76": [7.44, 1.4, 5.53], "O77": [3.6, 6.52, 1.88], "O78": [3.47, 8.83, 5.09], "O79": [0.75, 3.29, 4.92], "O80": [4.76, 11.59, 4.2], "O81": [8.56, 10.22, 5.97], "O82": [10.22, 3.71, 2.81], "O83": [2.68, 4.52, 3.42], "O84": [9.56, 3.7, 8.35], "O85": [0.22, 10.55, 10.66], "O86": [1.2, 8.28, 1.44], "O87": [1.98, 7.05, 3.89], "O88": [0.59, 10.74, 3.11], "O89": [9.6, 1.49, 7.09], "Si90": [9.81, 7.2, 3.74], "Si91": [3.15, 6.04, 3.4], "Si92": [1.84, 3.57, 6.14], "Si93": [4.4, 7.53, 5.61], "Si94": [0.8, 0.15, 9.53], "Si95": [2.78, 9.71, 6.39], "Si96": [9.0, 1.84, 5.51], "Si97": [4.45, 11.24, 2.57], "Si98": [10.89, 7.21, 0.93], "Si99": [6.84, 7.2, 4.36], "Si100": [6.62, 3.7, 2.58], "Si101": [10.59, 2.44, 8.05], "Si102": [8.58, 5.79, 1.21], "Si103": [3.05, 5.69, 7.61], "Si104": [5.96, 10.59, 0.13], "Si105": [7.14, 1.05, 9.25], "Si106": [7.87, 4.06, 8.36], "Si107": [10.3, 4.21, 4.35], "Si108": [3.53, 1.07, 5.26], "Si109": [7.45, 4.24, 5.35], "Os110": [10.49, 3.2, 0.88]}}, "gap_in_hse06_ev": 4.63, "gap_in_r2scan_ev": 3.72, "levels": [{"charges": "+2/+1", "above_valence_edge_in_hse06_ev": 0.56, "below_conduction_edge_in_hse06_ev": 4.07, "above_valence_edge_in_r2scan_ev": 0.25}, {"charges": "+1/0", "above_valence_edge_in_hse06_ev": 1.75, "below_conduction_edge_in_hse06_ev": 2.89, "above_valence_edge_in_r2scan_ev": 1.35}, {"charges": "0/−1", "above_valence_edge_in_hse06_ev": 2.59, "below_conduction_edge_in_hse06_ev": 2.04, "above_valence_edge_in_r2scan_ev": 1.99}, {"charges": "−1/−2", "above_valence_edge_in_hse06_ev": 3.53, "below_conduction_edge_in_hse06_ev": 1.11, "above_valence_edge_in_r2scan_ev": 2.83}], "vertical_levels": [{"from_charge": "+2", "to_charge": "+1", "above_valence_edge_in_hse06_ev": 1.48, "below_conduction_edge_in_hse06_ev": 3.15}, {"from_charge": "+1", "to_charge": "+2", "above_valence_edge_in_hse06_ev": -0.28, "below_conduction_edge_in_hse06_ev": 4.91, "notes_on_hse06": ["Here it lies within the valence band."]}, {"from_charge": "+1", "to_charge": "0", "above_valence_edge_in_hse06_ev": 2.82, "below_conduction_edge_in_hse06_ev": 1.81}, {"from_charge": "0", "to_charge": "+1", "above_valence_edge_in_hse06_ev": 0.69, "below_conduction_edge_in_hse06_ev": 3.94}, {"from_charge": "0", "to_charge": "−1", "above_valence_edge_in_hse06_ev": 3.7, "below_conduction_edge_in_hse06_ev": 0.94}, {"from_charge": "−1", "to_charge": "0", "above_valence_edge_in_hse06_ev": 1.51, "below_conduction_edge_in_hse06_ev": 3.12}, {"from_charge": "−1", "to_charge": "−2", "above_valence_edge_in_hse06_ev": 4.59, "below_conduction_edge_in_hse06_ev": 0.05}, {"from_charge": "−2", "to_charge": "−1", "above_valence_edge_in_hse06_ev": 2.1, "below_conduction_edge_in_hse06_ev": 2.53}], "u_by_charge_in_hse06_ev": {"+1": 1.19, "0": 0.84, "−1": 0.94}, "states_in_hse06": [{"charge": "+2", "unpaired_electrons": 2, "carriers": "on or beside the defect", "lowest_of_the_charges_tried_at_fermi_levels": "below 0.56 eV", "formation_energy_in_r2scan_ev": 7.11, "correction_included_in_hse06_ev": 0.4, "bonds_of_the_added_Os": "N at 1.81, O at 1.83, O at 1.88, O at 1.95, O at 1.98, O at 2.03 Å", "atoms_with_most_spin": [{"atom": "Os110", "spin": 1.42}, {"atom": "O82", "spin": 0.19, "from_the_added_atom_angstrom": 1.9, "bonds": "Si at 1.61, Os at 1.88 Å"}, {"atom": "O69", "spin": 0.17, "from_the_added_atom_angstrom": 1.8, "bonds": "Os at 1.83, Hf at 1.95, Hf at 2.56 Å"}, {"atom": "O59", "spin": 0.15, "from_the_added_atom_angstrom": 1.9, "bonds": "Os at 1.95, Hf at 2.10, Hf at 2.19 Å"}], "other_minima": [{"uncorrected_energy_over_this_in_hse06_ev": 0.2, "unpaired_electrons": 4, "carriers": "some trapped elsewhere in the film"}, {"uncorrected_energy_over_this_in_hse06_ev": 0.25, "unpaired_electrons": 0}], "unpaired_electrons_tried_in_either_method": [0, 2, 4], "starts": {"HSE06": 3, "r²SCAN": 17}, "largest_force_ev_per_angstrom": 0.009, "relaxed_positions_of_atoms_that_moved_over_0.15_angstrom": {"Hf2": [9.65, 10.25, 4.05], "Hf3": [1.85, 8.98, 3.13], "Hf4": [0.72, 1.23, 2.86], "Hf5": [0.47, 8.42, 8.74], "Hf7": [9.28, 10.78, 7.82], "Hf8": [5.46, 2.81, -0.02], "Hf9": [7.91, 7.64, 9.51], "Hf10": [2.59, 6.72, -0.01], "Hf11": [8.71, 12.16, 1.21], "Hf12": [0.97, 7.07, 5.84], "Hf13": [3.82, 0.01, 9.43], "Hf14": [10.55, 5.3, 9.12], "Hf15": [6.65, 11.19, 5.72], "Hf17": [4.39, 8.31, 8.97], "Hf18": [2.44, 3.31, 9.37], "N21": [5.22, 3.93, 1.9], "N22": [2.06, 5.45, 9.2], "N23": [4.37, 9.76, 10.44], "N26": [10.33, 7.07, 10.27], "N27": [7.36, 11.38, 7.75], "N28": [9.0, 3.6, 5.06], "N29": [5.84, 0.51, 10.25], "N31": [9.48, 4.9, 0.24], "N33": [3.77, 10.03, 7.82], "N34": [10.3, 6.02, 4.83], "N35": [5.94, 10.66, 1.79], "N36": [9.82, 1.07, 3.84], "N37": [3.87, 7.04, 7.28], "N39": [1.26, 8.95, 6.9], "O41": [4.45, 6.79, 10.5], "O42": [7.55, 4.92, 2.18], "O44": [8.41, 0.55, 10.29], "O45": [7.18, 9.35, 0.04], "O50": [7.34, 10.23, 4.05], "O52": [10.45, 1.23, 8.95], "O53": [7.46, 6.78, 0.48], "O55": [7.2, 2.25, 1.67], "O56": [4.2, 2.09, 9.05], "O58": [2.02, 0.94, 9.93], "O59": [0.52, 3.57, 10.2], "O60": [2.25, 8.12, 9.66], "O63": [1.02, 5.69, 1.08], "O64": [4.97, 1.08, 6.37], "O65": [6.31, 8.01, 8.6], "O67": [3.37, 10.12, 2.53], "O69": [9.84, 2.43, 1.37], "O70": [3.43, 3.47, 0.23], "O71": [1.42, 2.87, 1.8], "O72": [0.18, 10.32, 9.37], "O73": [8.97, 10.28, 2.04], "O74": [4.22, 1.27, 1.66], "O76": [7.59, 1.41, 5.34], "O77": [3.7, 6.37, 1.94], "O78": [3.43, 8.83, 5.32], "O80": [4.76, 11.73, 4.07], "O81": [9.09, 10.36, 5.96], "O82": [10.3, 4.4, 2.8], "O83": [2.96, 4.47, 3.6], "O84": [9.43, 3.59, 8.18], "O85": [0.06, 11.7, 11.63], "O86": [1.26, 8.13, 1.37], "O88": [0.76, 10.65, 3.2], "O89": [9.88, 1.5, 6.59], "Si91": [3.28, 6.01, 3.5], "Si93": [4.41, 7.55, 5.76], "Si94": [0.5, 0.41, 10.17], "Si95": [2.69, 9.81, 6.53], "Si96": [9.12, 1.89, 5.14], "Si100": [6.69, 3.53, 2.57], "Si101": [10.53, 2.39, 7.79], "Si104": [5.89, 10.42, 0.09], "Si107": [10.34, 4.4, 4.41], "Os110": [10.79, 3.96, 1.04]}}, {"charge": "+1", "unpaired_electrons": 3, "carriers": "on or beside the defect", "lowest_of_the_charges_tried_at_fermi_levels": "above 0.56 eV and below 1.75 eV", "formation_energy_in_r2scan_ev": 7.36, "correction_included_in_hse06_ev": 0.06, "bonds_of_the_added_Os": "O at 1.88, N at 1.89, O at 1.91, O at 1.95, O at 1.99, O at 2.05 Å", "atoms_with_most_spin": [{"atom": "Os110", "spin": 1.88}, {"atom": "N31", "spin": 0.34, "from_the_added_atom_angstrom": 1.9, "bonds": "Si at 1.68, Os at 1.89, Hf at 2.27 Å"}, {"atom": "O82", "spin": 0.19, "from_the_added_atom_angstrom": 1.9, "bonds": "Si at 1.60, Os at 1.88 Å"}, {"atom": "O59", "spin": 0.14, "from_the_added_atom_angstrom": 2.0, "bonds": "Os at 1.95, Hf at 2.08, Hf at 2.19 Å"}], "unpaired_electrons_tried_in_either_method": [1, 3], "starts": {"HSE06": 1, "r²SCAN": 13}, "largest_force_ev_per_angstrom": 0.026, "relaxed_positions_of_atoms_that_moved_over_0.15_angstrom": {"Hf2": [9.66, 10.29, 4.07], "Hf3": [1.81, 8.98, 3.1], "Hf4": [0.69, 1.25, 2.89], "Hf5": [0.46, 8.42, 8.71], "Hf7": [9.24, 10.83, 7.85], "Hf8": [5.49, 2.83, -0.03], "Hf9": [7.94, 7.65, 9.51], "Hf10": [2.59, 6.76, -0.01], "Hf11": [8.78, 12.18, 1.06], "Hf13": [3.85, 0.02, 9.42], "Hf14": [10.53, 5.32, 9.23], "Hf15": [6.57, 11.22, 5.68], "Hf17": [4.41, 8.33, 8.96], "Hf18": [2.45, 3.33, 9.37], "N20": [6.88, 2.69, 9.02], "N21": [5.24, 3.95, 1.89], "N22": [2.08, 5.47, 9.21], "N23": [4.38, 9.78, 10.44], "N26": [10.29, 7.19, 10.23], "N27": [7.28, 11.38, 7.68], "N28": [9.0, 3.6, 5.05], "N29": [5.86, 0.53, 10.27], "N33": [3.78, 10.04, 7.81], "N34": [10.26, 6.04, 4.82], "N35": [5.91, 10.62, 1.81], "N36": [9.95, 1.05, 4.04], "N37": [3.91, 7.04, 7.29], "N38": [10.87, 8.52, 4.15], "N39": [1.3, 8.91, 6.86], "O41": [4.46, 6.83, 10.51], "O42": [7.55, 4.95, 2.19], "O44": [8.44, 0.54, 10.12], "O45": [7.21, 9.39, 0.06], "O50": [7.37, 10.24, 4.08], "O52": [10.49, 1.29, 8.97], "O53": [7.47, 6.78, 0.46], "O55": [7.21, 2.28, 1.57], "O58": [2.05, 0.93, 9.94], "O59": [0.55, 3.55, 10.2], "O60": [2.25, 8.15, 9.65], "O63": [0.98, 5.72, 0.95], "O64": [4.94, 1.12, 6.36], "O65": [6.33, 8.05, 8.62], "O67": [3.35, 10.12, 2.55], "O69": [9.9, 2.36, 1.63], "O71": [1.48, 2.79, 1.78], "O72": [0.22, 10.36, 9.26], "O73": [8.95, 10.39, 2.04], "O74": [4.24, 1.25, 1.71], "O76": [7.58, 1.41, 5.33], "O77": [3.69, 6.39, 1.93], "O78": [3.5, 8.86, 5.32], "O79": [0.73, 3.44, 4.92], "O81": [9.23, 10.35, 6.0], "O82": [10.39, 4.46, 2.8], "O83": [2.95, 4.48, 3.58], "O84": [9.44, 3.65, 8.2], "O85": [-0.02, 11.68, 11.53], "O86": [1.25, 8.13, 1.35], "O88": [0.72, 10.65, 3.07], "O89": [9.79, 1.55, 6.69], "Si91": [3.27, 6.02, 3.5], "Si93": [4.43, 7.55, 5.76], "Si94": [0.53, 0.42, 10.12], "Si95": [2.71, 9.8, 6.51], "Si96": [9.12, 1.9, 5.2], "Si100": [6.72, 3.54, 2.52], "Si101": [10.54, 2.45, 7.83], "Si104": [5.89, 10.44, 0.1], "Si107": [10.35, 4.42, 4.41], "Os110": [10.85, 3.93, 1.07]}}, {"charge": "0", "unpaired_electrons": 2, "carriers": "on or beside the defect", "lowest_of_the_charges_tried_at_fermi_levels": "above 1.75 eV and below 2.59 eV", "formation_energy_in_r2scan_ev": 8.71, "bonds_of_the_added_Os": "N at 1.92, O at 1.97, O at 1.99, O at 2.00, O at 2.08, O at 2.17 Å", "atoms_with_most_spin": [{"atom": "Os110", "spin": 1.34}, {"atom": "N31", "spin": 0.3, "from_the_added_atom_angstrom": 1.9, "bonds": "Si at 1.68, Os at 1.92, Hf at 2.29 Å"}, {"atom": "O71", "spin": 0.1, "from_the_added_atom_angstrom": 2.0, "bonds": "Hf at 1.97, Os at 1.97, Hf at 2.08 Å"}], "other_minima": [{"uncorrected_energy_over_this_in_hse06_ev": 0.17, "unpaired_electrons": 2}, {"uncorrected_energy_over_this_in_hse06_ev": 0.23, "unpaired_electrons": 4}], "unpaired_electrons_tried_in_either_method": [0, 2, 4], "starts": {"HSE06": 3, "r²SCAN": 16}, "largest_force_ev_per_angstrom": 0.018, "relaxed_positions_of_atoms_that_moved_over_0.15_angstrom": {"Hf3": [1.65, 9.14, 3.04], "Hf4": [0.6, 1.57, 3.31], "Hf10": [2.56, 6.83, -0.02], "Hf11": [9.25, 11.63, 0.68], "Hf13": [4.02, 0.0, 9.28], "Hf14": [10.58, 5.31, 9.28], "Hf17": [4.46, 8.29, 8.92], "N23": [4.51, 9.77, 10.33], "N26": [10.31, 7.19, 10.21], "N33": [3.83, 9.96, 7.74], "N38": [10.79, 8.57, 4.13], "O41": [4.43, 6.84, 10.49], "O45": [7.34, 9.55, 0.11], "O58": [2.2, 0.58, 9.89], "O63": [0.96, 5.69, 0.94], "O69": [10.15, 1.84, 1.45], "O71": [1.48, 2.78, 1.86], "O72": [0.26, 10.52, 8.44], "O73": [9.01, 10.22, 2.08], "O78": [3.64, 8.91, 5.27], "O81": [8.76, 10.28, 5.97], "O83": [2.82, 4.59, 3.53], "O85": [-0.01, 10.8, 10.95], "O86": [1.19, 8.15, 1.34], "O87": [2.09, 7.19, 3.89], "O88": [0.6, 10.89, 3.04], "Si94": [0.67, 0.17, 9.76], "Si98": [10.86, 7.06, 0.9], "Os110": [10.82, 3.77, 1.06]}}, {"charge": "−1", "unpaired_electrons": 3, "carriers": "on or beside the defect", "lowest_of_the_charges_tried_at_fermi_levels": "above 2.59 eV and below 3.53 eV", "formation_energy_in_r2scan_ev": 10.7, "correction_included_in_hse06_ev": 0.24, "bonds_of_the_added_Os": "N at 1.95, O at 1.99, O at 2.01, O at 2.02 Å", "atoms_with_most_spin": [{"atom": "Os110", "spin": 2.28}, {"atom": "N31", "spin": 0.21, "from_the_added_atom_angstrom": 1.9, "bonds": "Si at 1.66, Os at 1.95, Hf at 2.20 Å"}, {"atom": "O71", "spin": 0.12, "from_the_added_atom_angstrom": 2.0, "bonds": "Os at 1.99, Hf at 1.99, Hf at 2.10 Å"}], "other_minima": [{"uncorrected_energy_over_this_in_hse06_ev": 0.22, "unpaired_electrons": 1}], "unpaired_electrons_tried_in_either_method": [1, 3, 5], "starts": {"HSE06": 2, "r²SCAN": 24}, "largest_force_ev_per_angstrom": 0.023, "relaxed_positions_of_atoms_that_moved_over_0.15_angstrom": {"Hf4": [0.48, 1.41, 3.31], "O69": [10.04, 1.12, 1.67], "O82": [10.08, 3.47, 2.92], "Os110": [10.74, 3.62, 1.02]}}, {"charge": "−2", "unpaired_electrons": 2, "carriers": "on or beside the defect", "lowest_of_the_charges_tried_at_fermi_levels": "above 3.53 eV", "formation_energy_in_r2scan_ev": 13.53, "correction_included_in_hse06_ev": 0.81, "bonds_of_the_added_Os": "O at 1.99, O at 1.99, O at 2.01, N at 2.01 Å", "atoms_with_most_spin": [{"atom": "Os110", "spin": 1.64}], "other_minima": [{"uncorrected_energy_over_this_in_hse06_ev": 0.87, "unpaired_electrons": 4, "carriers": "some trapped elsewhere in the film"}], "unpaired_electrons_tried_in_either_method": [0, 2, 4], "starts": {"HSE06": 2, "r²SCAN": 16}, "largest_force_ev_per_angstrom": 0.041, "relaxed_positions_of_atoms_that_moved_over_0.15_angstrom": {"Hf3": [1.73, 9.1, 3.45], "Hf4": [0.38, 1.3, 3.12], "Hf5": [0.53, 8.67, 8.69], "Hf6": [5.64, 2.67, 7.44], "Hf9": [8.11, 7.61, 9.6], "Hf10": [2.76, 6.75, -0.21], "Hf11": [9.6, 10.5, 0.3], "Hf13": [4.5, 0.05, 8.81], "Hf14": [10.58, 5.22, 9.61], "Hf18": [2.71, 3.3, 9.23], "N20": [7.19, 2.77, 9.17], "N22": [2.69, 5.4, 9.12], "N26": [9.88, 8.26, 10.66], "N27": [6.75, 11.61, 7.84], "N29": [6.11, 0.73, 10.56], "N31": [9.39, 4.93, 0.24], "N32": [7.03, 4.15, 7.01], "N33": [4.24, 9.84, 7.36], "N36": [9.64, 0.93, 4.35], "N37": [4.15, 6.92, 7.12], "N38": [10.75, 8.45, 4.51], "N39": [1.59, 8.69, 6.89], "O41": [4.67, 7.08, 10.59], "O43": [2.51, 1.41, 3.72], "O44": [8.66, 0.25, 9.78], "O46": [4.16, 4.09, 7.58], "O48": [6.45, 3.61, 4.31], "O50": [7.16, 10.3, 3.93], "O51": [8.33, 5.69, 8.88], "O52": [10.81, 1.49, 9.21], "O55": [7.05, 2.58, 1.71], "O56": [4.54, 2.18, 9.07], "O58": [2.46, 0.58, 9.09], "O59": [0.89, 3.67, 10.15], "O60": [2.35, 8.21, 9.58], "O62": [3.11, 2.63, 5.67], "O63": [0.79, 6.49, 0.21], "O68": [10.94, 6.76, 8.0], "O69": [10.34, 0.58, 1.45], "O72": [0.2, 10.72, 7.81], "O75": [9.2, 8.96, 8.35], "O76": [7.26, 1.53, 5.65], "O81": [8.35, 10.32, 5.98], "O85": [0.51, 10.42, 10.18], "O86": [1.05, 8.5, 1.72], "O88": [0.55, 10.7, 3.53], "Si94": [0.91, 0.21, 9.18], "Si96": [8.85, 1.87, 5.43], "Si98": [10.76, 7.59, 0.99], "Si103": [3.31, 5.51, 7.5], "Si105": [7.26, 1.07, 9.39], "Si108": [3.41, 1.07, 5.16], "Os110": [10.83, 3.71, 0.92]}}]}